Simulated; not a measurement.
{"molecule": "Cr(acac)", "what": "The cross section and rate for the ionisation of (acetylacetonato)chromium by electrons, with its polarisability, in the gas", "formula": "C5H7CrO2", "ligands": {"acac": "acetylacetonato"}, "about": "Each species is calculated as one molecule in vacuum, in its lowest form found. Molecules are chosen to fill series, and some have never been made.", "series": ["The ions of M(acac), in the gas", "The ions of CrX, in the gas", "The ions of Cr(acac)ₙ, in the gas"], "method": {"structure": "The lowest form found of the neutral, a sextet, from starts that the learned potential OrbMol-v2 proposed. It was relaxed in ωB97X-D3(BJ), in PySCF.", "cross_section": "The binary-encounter-Bethe (BEB) model of Kim and Rudd (Phys. Rev. A 50, 3954), a formula with no fitted constant, on the binding and kinetic energies of Hartree–Fock orbitals from PySCF 2.15.1. Those are in def2-TZVP. The highest level is moved to ωB97M-V's vertical ionisation energy, as is any that lies above that, and the others keep Hartree–Fock's energies, which are often too deep. The rates depend strongly on those levels, so they're rougher than the peak. It's the total over all the ions that a collision gives, but leaves out excitation followed by autoionisation. Orbitals of like energies are listed together. Atoms beyond Ne have that basis uncontracted, and SBKJC core potentials, after Huo and Kim (Chem. Phys. Lett. 319, 576). Ionisation from those cores is left out.", "on_G₀W₀'s_levels": "The same sum, on ωB97X-D3(BJ)'s orbitals in that basis, with their binding energies from PySCF's G₀W₀ (density-fitted, by analytic continuation), and with no level moved. Each estimates a band of the photoelectron spectrum, without spin–orbit coupling, though beyond about 20 eV a real band often breaks up into satellites. Levels that DFT puts deeper than 40 eV only keep DFT's energies, and are marked so. A level's make-up is Löwdin's, in the free atoms' orbitals. Each spin has levels of its own, which only roughly stand for the ion's multiplets.", "dipole_and_polarisability": "ωB97M-V without its VV10 term, in PySCF, with all electrons in x2c-TZVPPall and diffuse functions. The polarisability is the electronic part alone, from the dipole in small static fields."}, "checks_against_measurements": ["On 1 measured peak cross section of a transition metal's compound, BEB on Hartree–Fock's levels is off by 0.30 Å² (2.0%), but that is too few to judge. BEB on G₀W₀'s levels is off by 9.7%.", "The rates, and the cross sections away from the peak, aren't checked.", "On 23 measured first photoelectron bands of transition metals' compounds (mostly closed shells), G₀W₀ is off by a mean of 0.25 eV (2.6%) and at most 0.7 eV, which passes the limit of 5% that was set beforehand. Their deeper levels aren't checked.", "On 16 measured polarisabilities (of hydrides, halides, three metallocenes and OsO4), ωB97M-V is off by a mean of 0.31 Å³ (3.6%), which passes the limit of 6% that was set beforehand, as do its trends. It had no case like this one, so this counts as unchecked."], "doubts": ["Some of these results are doubtful; see the notes after them."], "vertical_ionisation_energy_eV": {"ωB97M-V": 6.1, "PBE0-D3(BJ)": 6.09, "r²SCAN-D4": 6.05, "B2GP-PLYP-D3(BJ)": 6.13, "CCSD(T)": 6.07}, "Hartree–Fock_orbitals_[binding_eV,kinetic_eV,electrons]": [[6.0, 13.7, 1, "moved to the ionisation energy"], [9.5, 37.6, 2], [12.2, 57.7, 2], [12.6, 89.2, 1], [13.1, 56.5, 1], [13.3, 106.0, 1], [13.8, 113.3, 2], [14.2, 47.0, 1], [14.6, 39.2, 1], [14.9, 66.1, 1], [14.9, 84.1, 1], [14.9, 122.6, 1], [15.1, 32.7, 2], [15.4, 38.6, 1], [15.6, 33.9, 2], [15.9, 63.5, 1], [16.4, 31.4, 1], [16.5, 36.9, 1], [16.8, 48.2, 2], [16.9, 32.1, 1], [17.0, 35.4, 1], [18.4, 38.5, 2], [18.9, 50.1, 2], [20.3, 54.6, 2], [22.3, 46.8, 2], [26.2, 37.5, 2], [27.8, 40.1, 2], [29.2, 44.1, 2], [37.8, 70.3, 4], [53.9, 82.6, 1], [55.6, 82.7, 2], [65.5, 84.4, 2], [66.9, 84.0, 1], [91.0, 45.3, 1], [100.1, 45.9, 1], [307.0, 435.9, 10], [559.5, 794.4, 4]], "BEB_cross_section_Å²": {"8 eV": 0.682, "10 eV": 1.35, "12 eV": 2.07, "15 eV": 3.24, "20 eV": 6.19, "30 eV": 11.0, "50 eV": 15.4, "70 eV": 16.6, "100 eV": 16.5, "200 eV": 13.7, "500 eV": 8.35, "1000 eV": 5.16}, "its_peak": {"eV": 82, "Å²": 16.7}, "BEB_rate_coefficient_for_Maxwellian_electrons_m³_per_s": {"kT = 2 eV": {"value": 1.6e-15, "with_the_methods'_highest_and_lowest_ionisation_energies": [1.6e-15, 1.7e-15]}, "kT = 3 eV": {"value": 6.9e-15, "with_the_methods'_highest_and_lowest_ionisation_energies": [6.8e-15, 7e-15]}, "kT = 5 eV": {"value": 2.9e-14, "with_the_methods'_highest_and_lowest_ionisation_energies": [2.9e-14, 2.9e-14]}, "kT = 10 eV": {"value": 1.2e-13, "with_the_methods'_highest_and_lowest_ionisation_energies": [1.2e-13, 1.2e-13]}}, "on_G₀W₀'s_levels": {"G₀W₀_levels_[binding_eV,kinetic_eV,electrons,make-up]": [[6.2, 124.4, 1, "74% Cr 3d"], [7.0, 106.9, 1, "76% Cr 3d, 21% Cr 4s"], [7.4, 129.9, 3, "88% Cr 3d"], [8.5, 41.8, 1, "62% C 2p, 34% O 2p"], [8.6, 53.4, 1, "56% C 2p, 25% O 2p"], [9.9, 62.0, 1, "62% O 2p, 30% C 2p"], [10.3, 69.3, 1, "47% O 2p, 31% C 2p"], [10.7, 60.4, 2, "70% O 2p"], [12.2, 49.3, 2, "56% O 2p, 28% C 2p"], [12.8, 39.6, 2, "43% C 2p, 33% O 2p"], [13.5, 35.3, 2, "56% C 2p, 32% H 1s"], [13.5, 44.0, 2, "47% C 2p, 22% O 2p"], [14.1, 31.5, 2, "54% C 2p, 34% H 1s"], [14.4, 48.4, 2, "46% C 2p, 40% O 2p"], [14.9, 30.6, 4, "59% C 2p"], [15.8, 35.6, 2, "58% C 2p"], [16.1, 49.7, 2, "41% O 2p, 38% C 2p"], [17.2, 53.6, 2, "40% O 2p"], [19.1, 46.6, 2, "42% C 2p, 27% C 2s"], [22.3, 38.6, 2, "44% C 2s, 30% C 2p"], [23.7, 40.9, 2, "48% C 2s, 22% C 2p"], [24.4, 44.9, 2, "53% C 2s, 22% C 2p"], [31.1, 70.6, 4, "57% O 2s"], [47.0, 81.5, 3, "99% Cr 3p", "DFT's"], [52.5, 82.9, 3, "100% Cr 3p", "DFT's"], [77.2, 44.7, 1, "99% Cr 3s", "DFT's"], [82.2, 45.2, 1, "99% Cr 3s", "DFT's"], [280.3, 435.5, 10, "99% C 1s", "DFT's"], [522.4, 793.8, 4, "100% O 1s", "DFT's"]], "BEB_cross_section_Å²": {"8 eV": 0.265, "10 eV": 1.03, "12 eV": 2.07, "15 eV": 4.08, "20 eV": 8.39, "30 eV": 14.6, "50 eV": 19.9, "70 eV": 21.3, "100 eV": 21.1, "200 eV": 17.4, "500 eV": 10.6, "1000 eV": 6.55}, "its_peak": {"eV": 80, "Å²": 21.4}, "BEB_rate_coefficient_for_Maxwellian_electrons_m³_per_s": {"kT = 2 eV": 1.3e-15, "kT = 3 eV": 6.9e-15, "kT = 5 eV": 3.4e-14, "kT = 10 eV": 1.6e-13}, "agreement": "Its first level, at 6.18 eV, is 1% above ωB97M-V's vertical ionisation energy. Its peak is 28% above that on Hartree–Fock's levels, and its rate at kT = 3 eV is within 1% of theirs."}, "in_ωB97M-V": {"dipole_moment_D": 0.34, "mean_polarisability_Å³": "It has no value, since the dipole didn't change linearly with the field."}, "atoms_in_ωB97X-D3(BJ)_Å": "Cr 0.000 0.000 0.000; C 2.667 0.916 3.215; C 1.921 0.184 2.119; O 1.065 0.890 1.493; C 2.236 -1.179 1.899; C 1.704 -2.095 0.958; C 2.247 -3.509 0.960; O 0.802 -1.871 0.087; H 1.937 1.308 3.940; H 3.183 1.784 2.774; H 3.396 0.284 3.737; H 3.006 -1.586 2.555; H 1.412 -4.208 1.130; H 3.021 -3.673 1.721; H 2.658 -3.732 -0.036", "notes_on_the_results": {"doubts": ["Hartree–Fock settled in another electronic state than DFT's, so the sum on its levels is rougher than usual."]}, "run_times": ["ωB97X-D3(BJ) relaxations of a neutral species, with its vibrations, and its single points in four functionals and with spin–orbit coupling, and its ions at that structure, its Hartree–Fock orbitals and its dipole in small fields, in PySCF (15 atoms): 1,945 s on 8 vCPUs (AMD EPYC).", "ωB97X-D3(BJ) single points of a neutral and its cation, with the neutral's Hartree–Fock orbitals and G0W0 levels, in PySCF (15 atoms): 288 s on 8 vCPUs (AMD EPYC)."]}